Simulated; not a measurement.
{"formula": "AlSbO4", "space_group": "Pnc2", "property": "effective masses", "method": {"name": "r²SCAN without spin–orbit coupling or phonons, as the bare bands' conductivity masses, averaged over each edge's carriers at 300 K", "program": "The DFT code and BoltzTraP2 26.3.1", "known_error": "In our tests against HSE06 with spin–orbit coupling, r²SCAN's mean masses were 8% off for the electrons of 12 semiconductors and 13% off for the holes of nine, which were mostly too light."}, "notes": ["A carrier's mass is the harmonic mean over directions.", "The distance to the next band is the least at one k-point, among the states within 0.1 eV of the edge.", "Coordinates of k are in the reciprocal axes of the conventional cell.", "The remaining notes are on the crystal's structure and ground state.", "The gap in r²SCAN is typically 20 to 30% too narrow, by our tests."], "structure": {"cell": {"a": 4.881, "b": 4.489, "c": 5.518}, "sites": [["Al", "2a", 0, 0, 0], ["Sb", "2b", 0.5, 0, 0.3214], ["O", "4c", 0.1667, 0.2341, 0.2735], ["O", "4c", 0.3201, 0.7258, 0.5472]], "relaxed_in": "r²SCAN", "starting_structure": "a calculated one from the Alexandria database"}, "values": {"electron_mass_mₑ": 0.34, "electron_masses_by_direction_mₑ": {"along a": 0.32, "along c": 0.35, "along b": 0.36}, "electron_density_of_states_mass_mₑ": 0.33, "effective_density_of_conduction_states_at_300_K_per_cm3": 4.9e+18, "conduction_bottom_at": "Γ", "distance_to_the_next_conduction_band_eV": 3.2, "hole_mass_mₑ": 2.7, "hole_masses_by_direction_mₑ": {"along c": 1.5, "along b": 3.0, "along a": 7.5}, "hole_density_of_states_mass_mₑ": 4.7, "effective_density_of_valence_states_at_300_K_per_cm3": 2.6e+20, "valence_top_at": "near k = (0, 0.33, 0)", "distance_to_the_next_valence_band_eV": 0.1}, "ground_state": {"method": "r²SCAN", "program": "dft", "energy_above_hull_meV_per_atom": 34, "magnetic_order": "none"}, "notes_on_the_results": {"notes": ["The remaining notes are on the crystal's structure and ground state.", "The crystal lies 34 meV per atom above another structure of this formula, one from OQMD in space group I4_1md."]}, "run_times": {"this_property": ["r²SCAN single point with band energies, 3 runs (12 atoms, 72 k-points): from 6 s (bands at 1 k-point) to 17 s (bands at 114 k-points) on 4 vCPUs, summing to 34 s.", "r²SCAN single point with band energies, 4 runs (12 atoms, 72 k-points): from 8 s (bands at 247 k-points) to 11 s (bands at 320 k-points) on 16 vCPUs (AMD EPYC), summing to 38 s.", "BoltzTraP2, band interpolation and Boltzmann transport (12 atoms, 3 bands, 699 irreducible k-points): 33 s on 4 vCPUs (AMD EPYC).", "Together these used 15 vCPU-minutes."]}}